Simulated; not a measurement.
{"formula": "Mg3CdTe4", "space_group": "P-43m", "property": "point defect", "of": {"defect": "Li on Cd's site"}, "method": {"name": "HSE06 supercell at one k-point, with the atoms relaxed from where r²SCAN+rVV10 left them after a search in PBEsol, and corrected for its size, with r²SCAN+rVV10's changes of energy in a larger supercell of 96 atoms", "program": "VASP 6.6.1, with our DFT code for the band gap and the permittivities, and pydefect 0.10.1 for the correction", "known_error": "Only two deep acceptors' levels were checked, which were 0.06 and 0.13 eV deeper than measured; it binds localised holes less deeply than our study in r²SCAN, by up to 2 eV in the widest gaps; those tests had no larger supercell and no relaxation in the hybrid."}, "notes": ["Charges from +1 to −1 were calculated, in a supercell of 48 atoms whose images lie 11.2 Å apart. There, at one mean-value k-point, away from Γ, VASP relaxed eight defect structures with PBEsol, and then, with r²SCAN+rVV10, the best at each charge that the defect held. A relaxation stops, often at its first step in the second functional, once it is predicted to gain under 4 meV more in the first or 8 meV in the second, and that gain is counted. One that runs out of steps may have up to 50 meV left. The size correction (after Kumagai and Oba) uses a static permittivity of 7.9.", "This Li has no valence electron left to give once the defect's charge is −1, so at +1 the further holes are on the host's atoms, some of which may have formed a new bond. Only the nearest neighbours are listed, so longer bonds may be left out.", "The remaining notes are on the crystal's structure and ground state.", "The gap in r²SCAN+rVV10 is typically 20 to 30% too narrow, by our tests.", "With spin–orbit coupling a gap in r²SCAN+rVV10 is usually too narrow, so it needn't be nearer the real one than the gap without."], "caution": "Some of these results are doubtful; see the notes after them.", "structure": {"cell": {"a": 6.458}, "sites": [["Mg", "3c", 0, 0.5, 0.5], ["Cd", "1a", 0, 0, 0], ["Te", "4e", 0.253, 0.253, 0.253]], "relaxed_in": "r²SCAN+rVV10", "starting_structure": "an ordered model of a disordered alloy, made by putting other elements into a structure from the Materials Project or the Crystallography Open Database and relaxing it with the learned potential PET-OMat"}, "values": {"host_band_gap_eV": 2.75, "stable_charges": null, "transition_levels": [{"charges": "+1/-1", "above_valence_band_eV": null, "below_conduction_band_eV": null}]}, "ground_state": {"method": "r²SCAN+rVV10", "program": "our DFT code", "energy_above_hull_meV_per_atom": 2, "magnetic_order": "none"}, "notes_on_the_results": {"notes": ["VASP then relaxed the perfect cell and four of the defect's structures in HSE06, on the same lattice but without dispersion forces. The perfect cell's atoms hardly moved. The valence-band top is the perfect cell's highest level, moved by r²SCAN's step from its k-point to the true top, and the gap of 2.8 eV is HSE06's by our DFT code. These values leave out spin–orbit coupling, which narrows the ground state's gap by 0.26 eV.", "With r²SCAN+rVV10, VASP also relaxed the states that are stable or nearly so in a larger supercell, of 96 atoms whose images lie 15.8 Å apart, and corrected them likewise. That changed their energies by −0.04 eV at +1, −0.03 eV at 0 and −0.01 eV at −1. HSE06 wasn't run in that cell, and its energies at those charges are given the same changes.", "As the Fermi level rises through the gap, the defect's charge seems to go from +1 to −1. (+1/−1) isn't settled: at a charge of 0, the study in r²SCAN, with self-interaction taken out, traps its hole, and the hybrid binds it less than that study does, and by under 0.6 eV if at all, starting from a structure from that study. Whatever that state's energy, the charges +1 and −1 cross 0.30 eV above the valence-band top and 2.45 eV below the conduction-band bottom, so the acceptor level is at least that deep. The charge of +1 may not be stable at all, since the state at a charge of 0 may lie lower.", "Counting from the valence-band top, the study from r²SCAN+rVV10's energies, in the same gap, has (0/−1) at 0.59 eV. That study's energy at a charge of 0 isn't plain r²SCAN's, whose self-interaction tends to spread a carrier. The trapped hole's energy is taken from its orbital, as calculated in the same structure without that carrier.", "At a charge of −1, it has 4 Te at 2.75 Å, where Cd had 4 Te at 2.83 Å. At a charge of +1, it has 4 Te at 2.61 to 2.83 Å, where Cd had 4 Te at 2.83 Å, and lies 0.6 Å off the site, and 2 Te atoms have moved 1.0 Å off their sites.", "The defect's own relaxation in HSE06 gained 0.01 eV at +1 and 0.00 eV at −1. With self-interaction taken out, the study in r²SCAN traps a hole 0.59 eV from the valence-band top, at a charge of 0. Methods can differ by half an eV or more on such a carrier, even on one structure.", "These further numbers aren't settled. A state at a charge of 0 isn't counted, since a carrier is bound less than in r²SCAN with its self-interaction taken out. If it is counted, then by HSE06's own states, at +1, 0 and −1, the metastable (0/−1) lies 0.24 eV above the valence-band top.", "No starting structure put a second hole into the first one's distortion, so a state with two may lie lower than any here, which would deepen its level or add one.", "HSE06 often makes so wide a gap too narrow, by a few tenths of an eV or, in the widest, by over 2 eV, so levels may lie further from one edge or both than is given, and one just inside the true gap may be missed."]}, "run_times": {"this_property": ["Our DFT code, r²SCAN single point, 2 runs (8 atoms): 12 s (32 k-points) and 12 s (128 k-points) on 4 vCPUs (Intel Xeon).", "Our DFT code, r²SCAN single point with band energies, 3 runs (8 atoms): from 7 s (5×5×5 k-mesh, bands at 4 k-points) to 13 s (32 k-points, bands at 19 k-points) on 4 vCPUs (Intel Xeon), summing to 28 s.", "Our DFT code, HSE06 single point (8 atoms, 32 k-points): 16 s on 16 vCPUs (AMD EPYC).", "Our DFT code, r²SCAN DFPT Γ-point phonons, permittivity and Born charges with their ground state (8 atoms, 54 k-points, further k-points of its own for the field's response): 99 s on 4 vCPUs (Intel Xeon 6975P-C).", "pydefect, finite-size charge corrections, 16 runs: 2 to 4 s each on 4 vCPUs, summing to 45 s.", "Its runs, timed or not, include those on the perfect crystal, and the semilocal search for the defect's structures."]}}